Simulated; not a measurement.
{"formula": "InAlF4", "space_group": "C2/m", "property": "Bader charges", "method": {"name": "r²SCAN+rVV10, with Bader's analysis of the density", "program": "our DFT code", "known_error": "In our tests on over 100 crystals, our DFT code's and VASP's mean charges of an element differed by 0.01 e in the median, and by about 0.3 e at most, in perchlorates, where our DFT code's match a calculation with all the electrons."}, "notes": ["A Bader charge is not an oxidation state: in a salt it's usually smaller, and in an alloy it also counts how the atoms share the space.", "Our own script averages the atoms' charges, and gives any maximum of the density on a bond between two like atoms of a non-metal or metalloid to those atoms.", "The remaining notes are on the crystal's structure and ground state.", "The gap of a halide in r²SCAN+rVV10 is typically 25 to 35% too narrow, by our tests."], "caution": "The crystal's structure or ground state is in some doubt; see the notes after the results.", "values": {"mean_charges_e": {"In": 0.9, "Al": 2.63, "F": -0.88}, "mean_basin_volumes_Å3": {"In": 29.3, "Al": 3.0, "F": 14.3}}, "structure": {"cell": {"a": 12.509, "b": 5.609, "c": 5.154, "beta": 97.31}, "sites": [["In", "4i", 0.2346, 0, 0.6956], ["Al", "4g", 0, 0.2503, 0], ["F", "4i", 0.0127, 0, 0.2327], ["F", "4i", 0.4836, 0, 0.7671], ["F", "8j", 0.1413, 0.2505, 0.9923]], "relaxed_in": "r²SCAN+rVV10", "starting_structure": "a calculated one from the Alexandria database"}, "ground_state": {"method": "r²SCAN+rVV10", "program": "our DFT code", "energy_above_hull_meV_per_atom": 76, "magnetic_order": "none"}, "notes_on_the_results": {"notes": ["The remaining notes are on the crystal's structure and ground state.", "The crystal's relaxation began in space group P-1 with 12 atoms in the primitive cell, and ended within 0.03 Å of the higher symmetry of space group C2/m.", "Another structure of this formula, one built by analogy with a form of TlAlF₄, in space group C2/c, lies 53 meV per atom below the crystal."]}, "run_times": {"this_property": ["Our DFT code, r²SCAN+rVV10 single point with Bader charges (12 atoms, 240 k-points): 12 s on 16 vCPUs (AMD EPYC)."]}}